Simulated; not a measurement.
{"formula": "La2ZnHfO6", "space_group": "R-3", "property": "effective masses", "method": {"name": "r²SCAN without spin–orbit coupling or phonons, as the bare bands' conductivity masses, averaged over each edge's carriers at 300 K", "program": "The DFT code and BoltzTraP2 26.3.1"}, "notes": ["A carrier's mass is the harmonic mean over directions.", "The distance to the next band is the least at one k-point, among the states within 0.1 eV of the edge.", "Coordinates of k are in the reciprocal axes of the conventional cell.", "The remaining notes are on the crystal's structure and ground state.", "The gap in r²SCAN is typically 20 to 30% too narrow, by our tests."], "caution": "Some of these results are doubtful; see the notes after them.", "structure": {"cell": {"a": 5.762, "c": 13.77}, "sites": [["La", "6c", 0, 0, 0.2475], ["Zn", "3a", 0, 0, 0], ["Hf", "3b", 0, 0, 0.5], ["O", "18f", 0.0039, 0.4127, 0.2495]], "relaxed_in": "r²SCAN", "starting_structure": "a calculated one from the Alexandria database"}, "values": {"electron_mass_mₑ": 3.7, "electron_masses_by_direction_mₑ": {"in the ab plane": 4.5, "along c": 2.7}, "electron_density_of_states_mass_mₑ": 7.2, "effective_density_of_conduction_states_at_300_K_per_cm3": 4.8e+20, "conduction_bottom_at": "zone-boundary point k = (0.5, 0, 0.5)", "distance_to_the_next_conduction_band_eV": 0.07, "hole_mass_mₑ": 1.3, "hole_masses_by_direction_mₑ": {"in the ab plane": 1.3, "along c": 1.3}, "hole_density_of_states_mass_mₑ": 4.0, "effective_density_of_valence_states_at_300_K_per_cm3": 2e+20, "valence_top_at": "zone-boundary point k = (0.5, 0, 0.5)", "distance_to_the_next_valence_band_eV": 0.05}, "ground_state": {"method": "r²SCAN", "program": "dft", "energy_above_hull_meV_per_atom": 50, "magnetic_order": "none"}, "notes_on_the_results": {"on_the_method": {"known_error": "We have no test on bands as narrow as its electrons', whose masses depend strongly on the functional, and whose real carriers often hop as small polarons, while in our tests the holes' masses of nine semiconductors were 13% off HSE06's."}}, "run_times": {"this_property": ["r²SCAN single point with band energies (10 atoms, 4×4×4 k-mesh, bands at 74 k-points): 10 s on 4 vCPUs (AMD EPYC).", "r²SCAN single point with band energies, 4 runs (10 atoms, 4×4×4 k-mesh): from 7 s (bands at 267 k-points) to 13 s (bands at 320 k-points) on 16 vCPUs (AMD EPYC), summing to 38 s.", "BoltzTraP2, band interpolation and Boltzmann transport (10 atoms, 10 bands, 580 irreducible k-points): 14 s on 4 vCPUs (AMD EPYC).", "Together these used 12 vCPU-minutes."]}}